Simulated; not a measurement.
{"formula": "Rb2PtC2", "space_group": "P-3m1", "property": "relaxed structure and formation energy", "method": {"name": "r²SCAN", "program": "our DFT code", "known_error": "On alloys and other crystals with few anions or none in our tests, it missed measured formation enthalpies by 0.05 eV per atom and volumes by 1.5% on average. Its competing phases and elements may have used one too. Put on one zero, their energies agreed within 0.13 meV per atom in nine of ten, but about one magnetic run in fifty ended in another state."}, "notes": ["A learned potential took the relaxation's first steps, and DFT finished it. No distortion of lower symmetry was looked for, except any that an order of spins or orbitals brings, so the crystal may be unstable against one.", "The values with spin–orbit coupling rest on a further run, with no atom moved. All the others leave it out. In our tests on six compounds, our DFT code and VASP differed by 0.01 eV per atom on average in the coupling's effect on the formation energy.", "The hull is built from a list of measured and predicted phases of these elements, in the same method. Most of those were relaxed by a learned potential and then loosely by DFT, which in a few left the potential's cell as it was.", "In our tests the cohesive energies of 22 transition metals missed by 0.4 eV per atom on average, and a compound carries its elements' errors in proportion.", "The formation energy is relative to bcc Rb, fcc Pt and graphite.", "Our list of phases has no other structure of this formula, so none was compared.", "In an intermetallic compound, boride, carbide or silicide of a transition metal, the gap in r²SCAN can be too wide as well as too narrow.", "With spin–orbit coupling a gap in r²SCAN is usually too narrow, so it needn't be nearer the real one than the gap without."], "structure": {"cell": {"a": 5.397, "c": 5.207}, "sites": [["Rb", "2d", "1/3", "2/3", 0.281], ["Pt", "1a", 0, 0, 0], ["C", "2c", 0, 0, 0.3784]], "relaxed_in": "r²SCAN", "before_relaxation": {"source": "a measured one from the Crystallography Open Database", "space_group": "P-3m1", "cell": {"a": 5.369, "c": 5.224}, "sites": [["Rb", "2d", "1/3", "2/3", 0.2758], ["Pt", "1a", 0, 0, 0], ["C", "2c", 0, 0, 0.3794]]}}, "values": {"formation_energy_eV_per_atom": -0.16, "energy_above_hull_meV_per_atom": 0, "cohesive_energy_eV_per_atom": 4.64, "band_gap_eV": 1.24, "gap_is_direct": true, "least_direct_gap_eV": 1.24, "density_g_per_cm3": 4.93, "volume_Å3_per_atom": 26.27, "magnetic_order": "none", "formation_energy_with_spin_orbit_eV_per_atom": -0.138, "band_gap_with_spin_orbit_eV": 0.92, "least_direct_gap_with_spin_orbit_eV": 0.92, "dimensions_of_bonding": 3, "is_polar": false, "nearest_neighbours_Å": {"C–C": 1.27, "Pt–C": 1.97, "Rb–C": 3.16}, "neighbours": {"Rb": "6 C (3 at 3.16 and 3 at 3.59 Å) and 3 Pt at 3.44 Å", "Pt": "2 C at 1.97 Å (180° apart)", "C": "1 C at 1.27 Å, 1 Pt at 1.97 Å (C–C–Pt 180°) and 6 Rb (3 at 3.16 and 3 at 3.59 Å)"}, "shortest_distances_of_other_pairs_Å": {"Rb–Rb": 3.86}, "lowest_mixture_of_other_formulas": [{"formula": "RbC8", "space_group": "Fddd", "share_of_atoms": 0.45, "formation_energy_eV_per_atom": -0.06, "structure_is_from": "the Materials Project"}, {"formula": "RbPt2", "space_group": "Cmce", "share_of_atoms": 0.3, "formation_energy_eV_per_atom": -0.28, "structure_is_by_analogy": true}, {"formula": "Rb", "share_of_atoms": 0.25}], "energy_above_that_mixture_meV_per_atom": -50}, "measured": ["Measured at an unlisted temperature: a = 5.369 Å and c = 5.224 Å (Ruschewitz, Zeitschrift für anorganische und allgemeine Chemie 627, 1231, 2001; COD 1526414). The relaxed volume is 0.7% larger. In the measured cell, the relaxed fractional coordinates put every atom within 0.03 Å of its measured place.", "The measured highest Raman-active phonon that isn't an LO mode is 1833 cm⁻¹, by Raman spectroscopy (quoted by Krüger, thesis, 2023).", "Measured: volume 26.08 Å³/atom (diffraction)."], "notes_on_the_results": {"notes": ["The relaxed crystal is itself among the listed phases, one from the Materials Project, and the Materials Project or the COD lists a sample in its space group.", "No moments survive from a start with parallel spins.", "The band gap is direct, at L."]}, "run_times": {"relaxation_and_ground_state": ["Our DFT code, r²SCAN single point, 3 runs (5 atoms): from 5 s (4×4×4 k-mesh) to 7 s (5×5×5 k-mesh, spin-polarised) on 4 vCPUs (AMD EPYC), summing to 18 s.", "Our DFT code, r²SCAN relaxation, 2 runs (5 atoms): 9 s (5×5×5 k-mesh, 6 steps) and 13 s (336 k-points, 4 steps) on 4 vCPUs (AMD EPYC).", "Our DFT code, r²SCAN single point with band energies, 2 runs (5 atoms, 5×5×5 k-mesh): 7 s (bands at 45 k-points) and 9 s (bands at 75 k-points) on 4 vCPUs (AMD EPYC).", "Our DFT code, r²SCAN+SOC single point with band energies (5 atoms, 4×4×4 k-mesh, bands at 8 k-points): 8 s on 4 vCPUs (AMD EPYC).", "Our DFT code, r²SCAN+SOC single point with band energies (5 atoms, 4×4×4 k-mesh, with a search for the band edges over many further k-points): 6 s on 16 vCPUs (AMD EPYC).", "Together these used 5.9 vCPU-minutes."]}}